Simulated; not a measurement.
{"formula": "Mo3Co2N", "space_group": "P4_132", "property": "magnetic ground state among collinear orders", "method": {"name": "r²SCAN", "program": "dft", "known_error": "On metals of V to Ni other than oxides and halides in our tests, it told rightly whether a magnet has a net moment or is an antiferromagnet in 82 of 96, made strong magnets' net moments 14% too large on average, and gave moments to 13 of 22 that have no magnetic order. Its competing phases and elements may have used one too. Put on one zero, their energies agreed within 0.13 meV per atom in nine of ten, but about one magnetic run in fifty ended in another state."}, "notes": ["The moments are spins alone, and a site's is that within a sphere whose radius is about 0.4 of its atom's shortest bond.", "Moments that are too large can reverse the polarisation's sign, as they do in iron.", "In our tests r²SCAN made most magnetic metals' net moments too large, a few by over half. A weak moment can be several times too large, and even a large one may not be real.", "r²SCAN puts the magnetic metals Cr, Fe and Co too low in energy beside many of their compounds, so this crystal's energy above the hull may be too high."], "caution": "Some of these results are doubtful; see the notes after them.", "structure": {"cell": {"a": 6.636}, "sites": [["Mo", "12d", 0.125, 0.2028, 0.4528], ["Co", "8c", 0.071, 0.071, 0.071], ["N", "4a", 0.375, 0.375, 0.375]], "relaxed_in": "r²SCAN", "starting_structure": "a measured one from the Crystallography Open Database"}, "values": {"magnetic_order": "ferromagnetic", "kind_of_order_is_decided_in_this_method": true, "net_moment_μB_per_formula_unit": 2.97, "magnetisation_T": 0.47, "site_moments_μB": {"Co": 1.65}, "spin_polarisation_at_fermi_level_percent": -53, "list_of_orders": [{"order": "parallel spins", "energy_meV_per_magnetic_atom": 0}, {"order": "spins opposed in 1/4 of the Co–Co pairs at 2.45 Å and 3/4 at 4.51 Å", "energy_meV_per_magnetic_atom": 37}, {"order": "spins opposed in 1/3 of the Co–Co pairs at 2.45 Å and none at 4.51 Å", "energy_meV_per_magnetic_atom": 39}, {"order": "spins opposed in 1/3 of the Co–Co pairs at 2.45 Å and all at 4.51 Å", "energy_meV_per_magnetic_atom": 53}, {"order": "spins opposed in all of the Co–Co pairs at 2.45 Å and all at 4.51 Å", "energy_meV_per_magnetic_atom": 109}]}, "ground_state": {"method": "r²SCAN", "program": "dft", "energy_above_hull_meV_per_atom": 35}, "notes_on_the_results": {"notes": ["By their coarse meshes of k-points, the list's energies can be several meV off.", "The polarisation is averaged over about 0.1 eV, and is negative since it favours the minority spin.", "This is the lowest state found from nine collinear starts. The list's distances and energies, per Co, are from rougher runs with fewer k-points, on the structure relaxed from parallel spins. With the two compared states relaxed and with the full k-points, the best other state lies 17.8 meV per Co higher. The list leaves out further states, from +62 up."]}}